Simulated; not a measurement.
{"formula": "Zr5Ga", "space_group": "Cmmm", "property": "orbital make-up of the electronic states", "method": {"name": "r²SCAN, with Löwdin's projections of the states", "program": "our DFT code", "known_error": "In our tests on 61 crystals, our DFT code and VASP agreed within 0.05 eV on a centre and 1 point on a share nine times in ten, but another choice of orbitals often changes a share by 10 to 60% of itself, and typically moves a centre by 0.1 eV, or by 0.3 for an early metal's d and 0.7 for a metal's p."}, "notes": ["Our DFT code projects the states on free atoms' orbitals, made orthogonal by Löwdin's method, and our own script averages over energy, so counts and shares are approximate.", "A shell's centre is the mean energy of the middle 80% of its filled states, over all its element's atoms, and its marks are the means around their 10% and 90% points. Its count includes its share of the bonds, so a formally empty shell has one too.", "Energies are from the Fermi level, and states are counted down to −17 eV. A shell may have gaps between its marks, so its centre is a mean and needn't be a level. Weight in a distant band can pull a mark far out, and the centre too.", "Densities of states are of both spins, and are converged to about 5%, except beside narrow peaks and in dips. Those at the Fermi level are averaged over about 0.1 eV, so beside a steep edge they take in its tail.", "The rest of the states lies in shells that aren't named, such as most elements' outer s, or in no orbital, as between the atoms. Most metals' empty p shells aren't projected on, so their neighbours' counts and shares take in part of that weight."], "values": {"filled_shells": {"Zr 4d": {"electrons_per_atom": 3.1, "centre_eV": -1.44, "lower_mark_eV": -3.1, "upper_mark_eV": -0.3}, "Ga 4s": {"electrons_per_atom": 1.2, "centre_eV": -6.7, "lower_mark_eV": -7.4, "upper_mark_eV": -4.5}, "Ga 4p": {"electrons_per_atom": 2.5, "centre_eV": -2.27, "lower_mark_eV": -3.8, "upper_mark_eV": -0.7}}, "states_at_the_fermi_level_per_eV_per_atom": 1.1, "mean_states_per_eV_per_atom_in_ranges_from_the_fermi_level": {"−1.5 to 0 eV": 1.08, "−0.3 to 0 eV": 0.89, "0 to 0.3 eV": 1.08, "0 to 1.5 eV": 1.01}, "shares_at_the_fermi_level_percent": {"Zr 4d": 88, "Ga 4p": 4, "the rest": 8}, "states_at_the_fermi_level_per_eV_per_atom_of_its_element": {"Zr 4d": 1.17, "Ga 4s": 0.018, "Ga 4p": 0.25}}, "structure": {"cell": {"a": 4.389, "b": 13.462, "c": 4.371}, "sites": [["Zr", "2a", 0, 0, 0], ["Zr", "4i", 0, 0.3379, 0], ["Zr", "4j", 0, 0.1613, 0.5], ["Ga", "2c", 0.5, 0, 0.5]], "relaxed_in": "r²SCAN", "starting_structure": "a calculated one from the Alexandria database"}, "ground_state": {"method": "r²SCAN", "program": "our DFT code", "energy_above_hull_meV_per_atom": 70, "magnetic_order": "none"}, "notes_on_the_results": {"notes": ["Within 1.5 eV of the Fermi level the density of states, per eV and atom and averaged over about 0.1 eV, is highest (1.29) at −1.45 eV. It stays above half of that from −2.63 to +1.33 eV, which reaches beyond those 1.5 eV. Within 1.5 eV of the Fermi level it is lowest (0.53) at the upper end of that range."]}, "run_times": {"this_property": ["Our DFT code, r²SCAN single point with density of states (6 atoms, 648 k-points, 3,840-point k-mesh for the density of states): 18 s on 16 vCPUs (AMD EPYC)."]}}